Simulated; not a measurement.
{"material": "HfO2 with Ho on 6.25% of the cation sites and compensating vacancies on 1.56% of the O sites, stress-free", "series": ["HfO2 with 2 X on cation sites and 1 anion vacancy, in a cell of 32 formula units, stress-free: the element X changes", "Fluorite oxides with 2 Ho on cation sites and 1 anion vacancy, in a cell of 32 formula units, stress-free: the host changes", "HfO2 with 2n Ho on cation sites and n anion vacancies, in a cell of 32 formula units, stress-free: the number n changes"], "method": "Plane-wave PAW DFT in our DFT code, with static nuclei, in a neutral periodic cell of 32 formula units, Hf30Ho2O63. Structures were searched with the learned potential PET-MAD, which also proposed the steps, and relaxed on r²SCAN+rVV10's forces at the k-point (¼, ¼, ¼). Values in r²SCAN, PBEsol and LDA are each relaxed again in that functional, on its own lattice, and HSE06's are single points on the r²SCAN+rVV10 structures. Energies, gaps and charges are taken on four k-points that include Γ, after a search for lower electronic states, which also tries spin in the main method, and in the others if the gap is narrow. A gap is between the last filled and the first empty level there, a defect's included. The smooth cutoff is centred at 570 eV, or 510 eV in HSE06. The cell's edges are free and its angles held, but for the monoclinic phase's own. The polar phase's long axis is a, its polar and spacer layers alternate along b, and its polar axis is c. Space groups are those of the pure oxides. Each phase was tested for a plateau by relaxing its atoms further, towards 0.001 eV/Å, and then its cell if they moved, and any fall of over 0.5 meV per formula unit was kept. The cations are in one fixed quasi-random arrangement. The 4f shell of Ho is held in the core. Coordinations are Hoppe's effective ones, with their weighted bond lengths. PET-MAD tried each compensating vacancy or guest anion on each site in turn, separately in each stress-free phase. The search for the tetragonal phase leans against forms in which Hf and Zr lose their eighth bond, and of two searches for a sevenfold phase, one that keeps it whole is preferred to one that half collapses. Two cells' levels are lined up by the mean electrostatic potential at their O atoms. There is no vibrational, surface or interface energy.", "known_errors": ["The checks against measurements give mean differences, for r²SCAN+rVV10 unless another method is named. Our marks were set beforehand. A value's is in brackets, and changes between compositions or stresses have to be within 50% of their size, with 80% going the right way.", "The polar phase's lattice constants, against measured ones of HfO2 with Ce, Y or Zr and of ZrO2: 0.6% off on 16 values (mark 1%). This met our marks.", "The HSE06 gap, against a film of Hf0.5Zr0.5O2: 6% too high on 1 value (mark 10%). This met our marks.", "The tetragonal phase's energy over the monoclinic's at 0 K, against the heats of that change in hot HfO2 and ZrO2: 28% too high on 2 values (mark 30%); the change is 98% off. This missed our marks.", "Whether the dopants with which one lab found a high remanent polarisation (Y, La, Sr, Ba, Nd, Sm and Er) favour polar over monoclinic HfO2, at 6.25%, more than those with a low one (Al, Ga, In, Mg, Co and Ni): 42 of 42 pairs go the right way. This met our marks. The order within either group wasn't tested.", "Which way HfO2's phases move with more Y, Sr, Ba, Mg or Ce, against experiment: 5 of 6 go the right way. This met our marks. The wrong one is Mg's.", "Other dopants weren't checked, nor the effects of vacancies or strain.", "VASP's r²SCAN+rVV10 differs by 6% on 23 energies (of 36 meV per formula unit on average).", "In undoped crystals, on 33 energies (of 47 meV per formula unit on average), the differences from the RPA are 6% for r²SCAN+rVV10, 33% for r²SCAN, 13% for PBEsol, 35% for LDA and 50% for HSE06.", "A doped cell's stress-free phases are searched twice, the second time harder. So a lower form may remain.", "Another quasi-random arrangement of the dopants changed 84 energies between phases by 24% on average, and 28 meV per formula unit at most."], "doubts": ["Some of these results are doubtful; see the notes after them."], "energy_over_the_polar_phase_meV_per_formula_unit": {"monoclinic (P2₁/c)": {"r²SCAN+rVV10": -34.0, "r²SCAN": -52.3, "PBEsol": -50.9, "LDA": -38.5, "HSE06": -62.3, "methods_agree_on_the_sign": "yes"}, "antipolar orthorhombic (Pbca)": {"r²SCAN+rVV10": -15.4, "r²SCAN": -12.6, "PBEsol": -11.0, "LDA": -10.7, "HSE06": -9.8, "methods_agree_on_the_sign": "yes"}, "tetragonal (P4₂/nmc)": {"r²SCAN+rVV10": 40.8, "r²SCAN": 43.2, "PBEsol": 37.7, "LDA": 26.1, "HSE06": 39.0, "methods_agree_on_the_sign": "yes"}, "non-polar orthorhombic (Pbcn)": {"r²SCAN+rVV10": 90.5, "r²SCAN": 49.6, "PBEsol": 86.0, "HSE06": 30.3, "methods_agree_on_the_sign": "yes among these, but there is no value in LDA"}}, "lowest_of_these": {"r²SCAN+rVV10": "monoclinic", "r²SCAN": "monoclinic", "PBEsol": "monoclinic", "LDA": "monoclinic", "HSE06": "monoclinic"}, "r²SCAN+rVV10_over_the_polar_phase_in_two_other_quasi_random_arrangements_searched_once_meV_per_formula_unit": [{"monoclinic": -39.3, "antipolar": -21.1, "tetragonal": 34.6, "Pbcn": 73.6}, {"monoclinic": -34.8, "antipolar": -15.8, "tetragonal": 38.4, "Pbcn": 80.0}], "changes": {"from": "HfO2, stress-free", "the monoclinic (P2₁/c) phase's energy over the polar phase's, in meV per formula unit": {"r²SCAN+rVV10": 10.2, "r²SCAN": 9.4, "PBEsol": 9.9, "LDA": 11.1, "HSE06": 7.0, "methods_agree_on_the_sign": "yes"}, "the antipolar orthorhombic (Pbca) phase's energy over the polar phase's, in meV per formula unit": {"r²SCAN+rVV10": 4.4, "r²SCAN": 3.4, "PBEsol": 5.7, "LDA": 7.9, "HSE06": 3.6, "methods_agree_on_the_sign": "yes"}, "the tetragonal (P4₂/nmc) phase's energy over the polar phase's, in meV per formula unit": {"r²SCAN+rVV10": -40.5, "r²SCAN": -39.5, "PBEsol": -37.6, "LDA": -42.2, "HSE06": -38.2, "methods_agree_on_the_sign": "yes"}, "the non-polar orthorhombic (Pbcn) phase's energy over the polar phase's, in meV per formula unit": {"r²SCAN+rVV10": 24.6, "r²SCAN": 29.2, "PBEsol": 23.4, "HSE06": 34.4, "methods_agree_on_the_sign": "yes among these, but there is no value in LDA"}, "the polar phase's gap, in eV": {"r²SCAN+rVV10": -1.18, "r²SCAN": -1.09, "PBEsol": -0.97, "LDA": -1.01, "HSE06": -1.22, "methods_agree_on_the_sign": "yes"}, "the polar phase's last filled and first empty levels, in eV": {"HSE06": [0.01, -1.21]}}, "phases": {"polar orthorhombic (Pca2₁)": {"search": "PET-MAD relaxed 91 starts, of which 91 kept this phase, and r²SCAN+rVV10 refined 18.", "r²SCAN+rVV10": {"a_b_c_A": [5.245, 5.033, 5.072], "volume_per_cation_site_A3": 33.48, "by_element": {"Ho": {"coordination": 6.4, "bond_A": 2.255, "bader_charge_e": 2.19}, "Hf": {"coordination": 6.7, "bond_A": 2.129, "bader_charge_e": 2.73}, "O": {"coordination": 3.4, "bond_A": 2.133, "bader_charge_e": -1.37}}, "mean_anion_shifts_from_fluorite_A": {"tetragonal_along_a": 0.343, "polar_along_c": 0.273, "antipolar_along_c": 0.273}, "rms_shift_from_the_pure_phase_A": 0.09}, "r²SCAN": {"a_b_c_A": [5.262, 5.045, 5.088]}, "PBEsol": {"a_b_c_A": [5.242, 5.033, 5.07]}, "LDA": {"a_b_c_A": [5.194, 4.992, 5.025]}, "gap_eV": {"r²SCAN+rVV10": 3.8, "r²SCAN": 3.89, "PBEsol": 3.41, "LDA": 3.36, "HSE06": 4.92}, "lowest_sites_found": [{"what": "anion vacancy", "bonded_sites": ["Hf", "Hf", "Ho"], "nearest_dopant_A": 2.0}]}, "monoclinic (P2₁/c)": {"search": "PET-MAD relaxed 91 starts, of which 91 kept this phase, and r²SCAN+rVV10 refined 14.", "r²SCAN+rVV10": {"a_b_c_A": [5.292, 5.128, 5.188], "angles_deg": [90.0, 90.0, 99.3], "volume_per_cation_site_A3": 34.74, "by_element": {"Ho": {"coordination": 6.8, "bond_A": 2.264, "bader_charge_e": 2.2}, "Hf": {"coordination": 6.6, "bond_A": 2.123, "bader_charge_e": 2.72}, "O": {"coordination": 3.4, "bond_A": 2.129, "bader_charge_e": -1.36}}}, "r²SCAN": {"a_b_c_A": [5.318, 5.149, 5.19], "angles_deg": [90.0, 90.0, 99.4]}, "PBEsol": {"a_b_c_A": [5.296, 5.131, 5.184], "angles_deg": [90.0, 90.0, 99.6]}, "LDA": {"a_b_c_A": [5.241, 5.084, 5.147], "angles_deg": [90.0, 90.0, 99.5]}, "gap_eV": {"r²SCAN+rVV10": 4.22, "r²SCAN": 4.3, "PBEsol": 3.78, "LDA": 3.71, "HSE06": 5.36}, "last_filled_and_first_empty_levels'_shifts_from_the_polar_phase_eV": {"HSE06": [0.05, 0.48]}, "lowest_sites_found": [{"what": "anion vacancy", "bonded_sites": ["Hf", "Hf", "Hf"], "nearest_dopant_A": 3.6}]}, "antipolar orthorhombic (Pbca)": {"search": "PET-MAD relaxed 91 starts, of which 91 kept this phase, and r²SCAN+rVV10 refined 14.", "r²SCAN+rVV10": {"a_b_c_A": [5.235, 5.023, 5.068], "volume_per_cation_site_A3": 33.31, "by_element": {"Ho": {"coordination": 6.9, "bond_A": 2.283, "bader_charge_e": 2.21}, "Hf": {"coordination": 6.7, "bond_A": 2.127, "bader_charge_e": 2.73}, "O": {"coordination": 3.4, "bond_A": 2.132, "bader_charge_e": -1.37}}}, "r²SCAN": {"a_b_c_A": [5.245, 5.038, 5.084]}, "PBEsol": {"a_b_c_A": [5.232, 5.022, 5.066]}, "LDA": {"a_b_c_A": [5.19, 4.979, 5.021]}, "gap_eV": {"r²SCAN+rVV10": 4.38, "r²SCAN": 4.44, "PBEsol": 3.88, "LDA": 3.85, "HSE06": 5.49}, "last_filled_and_first_empty_levels'_shifts_from_the_polar_phase_eV": {"HSE06": [-0.12, 0.44]}, "lowest_sites_found": [{"what": "anion vacancy", "bonded_sites": ["Hf", "Hf", "Hf", "Hf"], "nearest_dopant_A": 4.1}]}, "tetragonal (P4₂/nmc)": {"search": "PET-MAD relaxed 107 starts, of which 106 kept this phase, and r²SCAN+rVV10 refined 18.", "r²SCAN+rVV10": {"a_b_c_A": [5.152, 5.065, 5.073], "volume_per_cation_site_A3": 33.09, "by_element": {"Ho": {"coordination": 7.7, "bond_A": 2.315, "bader_charge_e": 2.22}, "Hf": {"coordination": 6.7, "bond_A": 2.142, "bader_charge_e": 2.74}, "O": {"coordination": 3.4, "bond_A": 2.151, "bader_charge_e": -1.37}}, "rms_shift_from_the_pure_phase_A": 0.14, "share_of_Hf_and_Zr_with_eight_bonds_of_those_that_vacancies_allow": 0.99}, "r²SCAN": {"a_b_c_A": [5.184, 5.093, 5.083]}, "PBEsol": {"a_b_c_A": [5.146, 5.062, 5.07]}, "LDA": {"a_b_c_A": [5.082, 5.019, 5.029]}, "gap_eV": {"r²SCAN+rVV10": 4.95, "r²SCAN": 5.0, "PBEsol": 4.38, "LDA": 4.28, "HSE06": 6.09}, "last_filled_and_first_empty_levels'_shifts_from_the_polar_phase_eV": {"HSE06": [-0.1, 1.06]}, "lowest_sites_found": [{"what": "anion vacancy", "bonded_sites": ["Hf", "Hf", "Hf", "Hf"], "nearest_dopant_A": 4.0}]}, "non-polar orthorhombic (Pbcn)": {"search": "PET-MAD relaxed 91 starts, of which 91 kept this phase, and r²SCAN+rVV10 refined 13.", "r²SCAN+rVV10": {"a_b_c_A": [5.645, 4.96, 5.198], "volume_per_cation_site_A3": 36.39, "by_element": {"Ho": {"coordination": 5.4, "bond_A": 2.228, "bader_charge_e": 2.21}, "Hf": {"coordination": 5.7, "bond_A": 2.078, "bader_charge_e": 2.73}, "O": {"coordination": 2.9, "bond_A": 2.084, "bader_charge_e": -1.37}}}, "r²SCAN": {"a_b_c_A": [5.715, 4.943, 5.233]}, "PBEsol": {"a_b_c_A": [5.667, 4.952, 5.202]}, "gap_eV": {"r²SCAN+rVV10": 3.88, "r²SCAN": 3.91, "PBEsol": 3.54, "HSE06": 5.0}, "last_filled_and_first_empty_levels'_shifts_from_the_polar_phase_eV": {"HSE06": [-0.3, -0.22]}, "lowest_sites_found": [{"what": "anion vacancy", "bonded_sites": ["Hf", "Hf", "Ho"], "nearest_dopant_A": 2.0}]}}, "r²SCAN+rVV10_structure_of_the_polar_phase": {"cell_A": [[10.491, 0.0, 0.0], [0.0, 10.066, 0.0], [0.0, 0.0, 10.144]], "fractional_positions": {"Ho": "0.0123 0.0048 0.0023; 0.2343 0.5132 0.2564", "Hf": "0.0158 0.0092 0.4985; 0.9820 0.2442 0.2506; 0.9811 0.2418 0.7504; 0.0159 0.5095 0.0003; 0.0156 0.5093 0.5028; 0.9841 0.7417 0.2498; 0.9825 0.7393 0.7495; 0.2340 0.0128 0.2535; 0.2318 0.0051 0.7457; 0.2600 0.2316 0.9818; 0.2646 0.2402 0.5026; 0.2333 0.5088 0.7500; 0.2661 0.7421 0.9985; 0.2662 0.7444 0.5022; 0.5166 0.0083 0.0025; 0.5175 0.0062 0.5031; 0.5016 0.2359 0.2587; 0.4852 0.2412 0.7513; 0.5143 0.5101 0.9964; 0.5136 0.5123 0.4965; 0.4840 0.7446 0.2489; 0.4838 0.7412 0.7501; 0.7394 0.0073 0.2500; 0.7336 0.0082 0.7516; 0.7657 0.2434 0.0005; 0.7679 0.2421 0.5021; 0.7319 0.5120 0.2493; 0.7317 0.5086 0.7477; 0.7670 0.7382 0.9962; 0.7665 0.7422 0.5001", "O": "0.1431 0.1544 0.1279; 0.1171 0.1490 0.3751; 0.1312 0.1442 0.6225; 0.1218 0.1490 0.8664; 0.0660 0.4067 0.1766; 0.1774 0.4080 0.4452; 0.0634 0.4126 0.6874; 0.1879 0.4121 0.9388; 0.1266 0.6563 0.1216; 0.1151 0.6489 0.3788; 0.1340 0.6445 0.6255; 0.1167 0.6409 0.8729; 0.0693 0.9146 0.2005; 0.1882 0.9171 0.4370; 0.0652 0.9086 0.6787; 0.1896 0.9057 0.9212; 0.3849 0.1389 0.1256; 0.3719 0.1088 0.3749; 0.3848 0.1072 0.6243; 0.3681 0.0985 0.8728; 0.4176 0.3531 0.4063; 0.3154 0.3373 0.6823; 0.4282 0.3411 0.9300; 0.3860 0.6103 0.1223; 0.3724 0.6181 0.3803; 0.3820 0.6036 0.6263; 0.3666 0.6063 0.8736; 0.3210 0.8510 0.1738; 0.4336 0.8455 0.4284; 0.3194 0.8396 0.6788; 0.4382 0.8387 0.9305; 0.6376 0.1435 0.1280; 0.6216 0.1423 0.3803; 0.6346 0.1451 0.6282; 0.6129 0.1444 0.8788; 0.5526 0.4092 0.1754; 0.6743 0.4047 0.4238; 0.5640 0.4079 0.6739; 0.6793 0.4087 0.9263; 0.6325 0.6445 0.1242; 0.6168 0.6460 0.3739; 0.6310 0.6439 0.6226; 0.6176 0.6448 0.8726; 0.5665 0.9157 0.1833; 0.6847 0.9096 0.4300; 0.5663 0.9098 0.6806; 0.6829 0.9118 0.9329; 0.8794 0.1141 0.1315; 0.8675 0.1055 0.3781; 0.8834 0.1049 0.6251; 0.8596 0.1122 0.8717; 0.8117 0.3449 0.1805; 0.9295 0.3427 0.4299; 0.8158 0.3416 0.6781; 0.9345 0.3385 0.9322; 0.8808 0.6049 0.1240; 0.8647 0.6051 0.3736; 0.8809 0.6053 0.6243; 0.8651 0.5970 0.8730; 0.8199 0.8426 0.1744; 0.9330 0.8392 0.4320; 0.8143 0.8394 0.6800; 0.9289 0.8272 0.9235"}}, "notes_on_the_results": {"doubts": ["Of the Hf and Zr that could have eight bonds in the tetragonal cell, fewer keep them in r²SCAN (61%) than in r²SCAN+rVV10 (99%). So that cell has distorted there, and part of the difference between the functionals is one of structure.", "In LDA, the Pbcn phase relaxed to a structure nearer to the polar phase. It ended 0.09 Å rms from the pure polar phase, with 0 atoms over 0.7 Å from its sites, and 6% of the way to another variant of it."]}, "run_times": ["one phase's search with PET-MAD, and its r²SCAN+rVV10 relaxations in our DFT code, 20 runs (95 atoms): 434 to 2,335 s each on 8 vCPUs (AMD EPYC, AMD EPYC 9755, Intel Xeon).", "tighter r²SCAN+rVV10 relaxations of the phases in our DFT code, 15 runs (95 atoms): 64 to 135 s each on 8 vCPUs (AMD EPYC 9755).", "r²SCAN+rVV10 single points in our DFT code, with a search for lower electronic states and Bader charges (95 atoms): 2,398 s on 8 vCPUs (AMD EPYC 9755).", "the phases, bands and saddle relaxed again in r²SCAN, in our DFT code, with steps from PET-MAD (95 atoms): 3,268 s on 8 vCPUs (AMD EPYC 9755).", "tighter r²SCAN relaxations of the phases in our DFT code (95 atoms): 569 s on 8 vCPUs (AMD EPYC 9755).", "r²SCAN single points in our DFT code, with a search for lower electronic states (95 atoms): 1,375 s on 8 vCPUs (AMD EPYC 9755).", "the phases, bands and saddle relaxed again in PBEsol, in our DFT code, with steps from PET-MAD (95 atoms): 2,681 s on 8 vCPUs (AMD EPYC 9755).", "tighter PBEsol relaxations of the phases in our DFT code (95 atoms): 320 s on 8 vCPUs (AMD EPYC 9755).", "PBEsol single points in our DFT code, with a search for lower electronic states (95 atoms): 703 s on 8 vCPUs (AMD EPYC 9755).", "the phases, bands and saddle relaxed again in LDA, in our DFT code, with steps from PET-MAD (95 atoms): 3,144 s on 8 vCPUs (AMD EPYC 9755).", "tighter LDA relaxations of the phases in our DFT code (95 atoms): 208 s on 8 vCPUs (AMD EPYC 9755).", "LDA single points in our DFT code, with a search for lower electronic states (95 atoms): 708 s on 8 vCPUs (AMD EPYC 9755).", "HSE06 single points in our DFT code, with a search for lower electronic states, 2 runs (95 atoms): 83 to 84 s each on one H100.", "r²SCAN+rVV10 single points in our DFT code, with a search for lower electronic states, 3 runs (95 atoms): 230 to 386 s each on 8 vCPUs (AMD EPYC 9755)."]}